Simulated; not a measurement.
{"formula": "Co2Ir", "space_group": "Cm", "property": "surface energy and work function", "of": {"face": "(2 0 -1)", "terminations": ["3 Co, with CoIr2 at 2.06 Å beneath it as cut", "CoIr2, with 3 Co at 2.07 Å beneath it as cut"]}, "method": {"name": "r²SCAN on a slab", "program": "dft", "known_error": "In our r²SCAN tests on four faces of Fe and Ni, work functions were 0.25 to 1.0 eV too low, and Fe's mean surface energy matched measurement; other magnets' are untested."}, "notes": ["The slab was started in the crystal's magnetic order, and no other was tried at the face.", "The surface stress is rough: in our test on one face of a metal, it went from 0.8 to 1.9 N/m with the mesh and the thickness.", "The moments are sizes, for each element's outermost atoms, however deep those lie. Each is within a sphere whose radius is about 0.4 of its atom's shortest bond, so a change in that bond at the face changes the value by that alone.", "The cut breaks 34.0 Co–Ir (2.52 to 2.65 Å) and 17.0 Co–Co (2.53 to 2.54 Å) bonds per nm², for the two new faces together.", "The slab's two sides differ, so its energy and stress are their means, and any pair of numbers is in the order of the terminations.", "The slab is bare and stoichiometric. A learned potential (PET-OMat) chose its cut and starting positions, from which r²SCAN relaxed it, with its middle held. A reconstruction may have been missed, and no other thickness was tried.", "The values leave out spin–orbit coupling.", "The remaining notes are on the crystal's structure and ground state.", "r²SCAN puts the magnetic metals Cr, Fe and Co too low in energy beside many of their compounds, so one that has been made can seem unstable, most of all where that element is among its competing phases.", "r²SCAN can give a metal moments that are too large, or that the real one lacks, and can choose the wrong order."], "values": {"mean_surface_energy_J_per_m2": 2.22, "work_function_eV": [4.72, 5.24], "mean_tensile_surface_stress_averaged_over_directions_N_per_m": 2.5, "outer_atoms_move_out_from_slab_middle_A": [{"Co": -0.05}, {"Co": -0.1, "Ir": -0.02}], "moment_within_spheres_of_topmost_atoms_μB": [{"Co": 2.1, "Ir": 0.59}, {"Co": 2.08, "Ir": 0.64}], "their_moment_within_spheres_in_the_crystal_μB": [{"Co": 2.06, "Ir": 0.53}, {"Co": 1.96, "Ir": 0.53}]}, "structure": {"cell": {"a": 9.406, "b": 2.638, "c": 6.082, "beta": 104.44}, "sites": [["Co", "2a", 0, 0, 0], ["Co", "2a", 0.055, 0, 0.611], ["Co", "2a", 0.3373, 0, 0.6694], ["Co", "2a", 0.6662, 0, 0.348], ["Ir", "2a", 0.3894, 0, 0.2829], ["Ir", "2a", 0.7178, 0, 0.9383]], "relaxed_in": "r²SCAN", "starting_structure": "a calculated one from the Alexandria database", "slab": {"atoms": 18, "thickness_A": 12.4, "surface_cell": {"a": 2.64, "b": 6.83, "gamma": 78.9}}}, "ground_state": {"method": "r²SCAN", "program": "dft", "energy_above_hull_meV_per_atom": 22, "magnetic_order": "ferromagnetic"}, "notes_on_the_results": {"notes": ["Another cut of this face gives 2.22 J/m², as the mean of its two sides."]}, "run_times": {"this_property": ["The learned potential PET-OMat, first guess at the structure, which DFT may not use (6 atoms): 9 s on 4 vCPUs (AMD EPYC).", "The learned potential PET-OMat, screening and relaxations of candidate slabs, 3 runs (at most 96 atoms): from 31 s (1 face) to 2.3 min (14 faces) on 16 vCPUs, summing to 3.5 min.", "r²SCAN relaxation in a fixed cell, 5 runs (spin-polarised, cell with vacuum): from 62 s (12 atoms, 112 k-points, 5 steps) to 5.0 min (36 atoms, 42 k-points, 9 steps) on 16 vCPUs, summing to 9.8 min.", "r²SCAN single point, 9 runs (spin-polarised): from 63 s (18 atoms, 189 k-points, cell with vacuum) to 4.0 min (36 atoms, 105 k-points, cell with vacuum) on 16 vCPUs, summing to 18 min.", "Together these used 8.2 vCPU-hours.", "These runs were for 5 cuts of its faces together."]}}